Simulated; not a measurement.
{"formula": "K3SeF", "space_group": "Pm-3m", "property": "band gap", "method": {"name": "HSE06, without phonons or spin–orbit coupling, but for the values that name the coupling", "program": "dft", "known_error": "In our tests on 150 semiconductors to which it gave 1 to 4 eV, HSE06 missed the measured gap by 0.3 eV on average, and was up to about 1 eV too narrow in ionic ones."}, "notes": ["The change that spin–orbit coupling makes to the gap is from HSE06 made self-consistent with it.", "In our tests on 16 gaps under 4 eV, HSE06 with the coupling was 0.2 eV narrower than measured on average, and it can be 1 eV narrower in an ionic crystal."], "structure": {"cell": {"a": 5.055}, "sites": [["K", "3c", 0, 0.5, 0.5], ["Se", "1a", 0, 0, 0], ["F", "1b", 0.5, 0.5, 0.5]], "relaxed_in": "r²SCAN+rVV10", "starting_structure": "a calculated one from the Alexandria database"}, "values": {"band_gap_eV": 3.39, "gap_type": "direct", "valence_top_at": "Γ", "conduction_bottom_at": "Γ", "least_direct_gap_eV": 3.39, "band_gap_with_spin_orbit_eV": 3.28, "least_direct_gap_with_spin_orbit_eV": 3.28}, "ground_state": {"method": "r²SCAN+rVV10", "program": "dft", "energy_above_hull_meV_per_atom": 0, "band_gap_eV": 2.99, "magnetic_order": "none"}, "run_times": {"this_property": ["HSE06 single point with band energies (5 atoms, 5×5×5 k-mesh, bands at 3 k-points): 17 s on 16 vCPUs (Intel Xeon).", "r²SCAN+SOC single point with band energies (5 atoms, 54 k-points, with a search for the band edges over many further k-points): 6 s on 16 vCPUs (AMD EPYC).", "HSE06+SOC single point (5 atoms, 5×5×5 k-mesh): 23 s on 16 vCPUs (AMD EPYC).", "r²SCAN single point, 2 runs (5 atoms): 3 s (5×5×5 k-mesh) and 4 s (500 k-points) on 4 vCPUs (Intel Xeon).", "r²SCAN single point with band energies, 2 runs (5 atoms, 5×5×5 k-mesh): 3 s (bands at 2 k-points) and 5 s (bands at 36 k-points) on 4 vCPUs (Intel Xeon).", "Together these used 13 vCPU-minutes."]}}